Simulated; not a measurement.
{"formula": "Tl3Cr2PuSe6", "space_group": "C2/m", "property": "electric field gradients and quadrupole couplings", "method": {"name": "r²SCAN+rVV10", "program": "dft", "known_error": "In our tests on 74 crystals, none a known magnet or with a U, 83 quadrupole couplings lay typically 10% from the measured ones, but small ones can be far off, and in four salts with nearly degenerate d orbitals Fe's Mössbauer splittings were mostly 1.6 to 3 times too large."}, "notes": ["The gradients are for atoms at rest. Vzz is the tensor's principal value of largest size. A coupling is the size of eQVzz/h, for the isotope's tabulated quadrupole moment Q (Stone, IAEA, INDC(NDS)-0833, 2021). A site's number counts its element's sites in the structure's order.", "Spin–orbit coupling is left out, which can move the gradients at and beside Tl and Pu. In our tests it moved some heavy elements' by next to nothing, and Bi's in Bi₂Se₃ by over half.", "At Tl1, Tl2, Se1 and Se2, a coarser mesh of k-points may change the gradient by up to a quarter, or by 0.04 × 10²¹ V/m² where it is small.", "We haven't compared a gradient at Tl1 and Tl2 with measurement, so the known error doesn't cover it.", "The gradients are those of the magnetic state, whose order, uneven filling of the orbitals or slight distortion can give a site a gradient or an asymmetry that the structure's symmetry forbids. Where it makes a site's atoms differ, the largest is given. An NQR line leaves out the hyperfine field of that order, which would split it.", "The remaining notes are on the crystal's structure and ground state.", "A partly filled 5f shell has several states in r²SCAN, and a calculation can end in one that is up to 0.1 eV per atom above the lowest, with another gap and another ranking of the magnetic orders.", "r²SCAN puts the filled 5f levels of plutonium too high and the empty ones too low, which can close a gap, and then makes its magnetic order unreliable.", "Without a U, r²SCAN+rVV10 can turn an insulating sulfide or selenide with moments into a metal, as r²SCAN did GaV₄S₈ in our tests, though most such metals had no gap in HSE06 either.", "r²SCAN+rVV10 can give a metal moments that are too large, or that the real one lacks, and can choose the wrong order."], "caution": "Some of these results are doubtful; see the notes after them.", "structure": {"cell": {"a": 6.792, "b": 11.563, "c": 7.969, "beta": 106.14}, "sites": [["Tl", "2a", 0, 0, 0], ["Tl", "4g", 0, 0.3465, 0], ["Cr", "4h", 0, 0.1677, 0.5], ["Pu", "2d", 0, 0.5, 0.5], ["Se", "4i", 0.1957, 0, 0.6826], ["Se", "8j", 0.2499, 0.3176, 0.6965]], "relaxed_in": "r²SCAN+rVV10", "starting_structure": "a calculated one from the Alexandria database"}, "values": {"sites": {"Tl1": {"Vzz_1e21_V_per_m2": -14.0, "asymmetry": 0.2}, "Tl2": {"Vzz_1e21_V_per_m2": -10.7, "asymmetry": 0.74}, "Cr": {"Vzz_1e21_V_per_m2": 0.7, "asymmetry": 0.92, "Vzz_axis": "towards a neighbouring Se", "isotope": "53Cr", "quadrupole_coupling_size_MHz": 2.55, "highest_NQR_line_MHz": 1.44}, "Pu": {"Vzz_1e21_V_per_m2": null}, "Se1": {"Vzz_1e21_V_per_m2": -10.8, "asymmetry": 0.05}, "Se2": {"Vzz_1e21_V_per_m2": -11.3, "asymmetry": 0.11}}}, "ground_state": {"method": "r²SCAN+rVV10", "program": "dft", "energy_above_hull_meV_per_atom": 36, "magnetic_order": "ferromagnetic"}, "notes_on_the_results": {"notes": ["In 10²¹ V/m², Vzz comes out as −15.2 (asymmetry 0.21) at Pu. That isn't given as a value, since the f shell may be partly filled, and this calculation can't be relied on for which of its orbitals are filled.", "By Löwdin's projections, Cr's d orbitals hold 4.71 electrons, and dxy + dx²−y² − (dxz + dyz)/2 − dz² is +0.01, with z along the axis of Vzz. These counts move charge from anions to cations, so they compare only between sites with like neighbours, and to about 0.03 electron. A positive imbalance makes Vzz more positive, but uneven p orbitals, which aren't counted, often outweigh it.", "Where the asymmetry is near 1, Vzz's sign and axis say little.", "The remaining notes are on the crystal's structure and ground state.", "The ground state's moments on plutonium are the spins alone, without the orbital moments that spin–orbit coupling brings. The real moments on plutonium, and their order, may be quite different, or they may vanish.", "Spin–orbit coupling takes the ground state's density of states at the Fermi level from 0.08 to 0.36 per eV per atom."]}, "run_times": {"this_property": ["r²SCAN+rVV10 single point with electric field gradients, 2 runs (12 atoms, spin-polarised): 2.2 min (360 k-points) and 5.5 min (700 k-points) on 16 vCPUs.", "r²SCAN+rVV10 single point (12 atoms, 360 k-points, spin-polarised): 4.5 min on 16 vCPUs (Intel Xeon).", "Together these used 3.2 vCPU-hours."]}}